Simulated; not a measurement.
{"formula": "CaMg(CO3)2", "space_group": "R-3", "property": "relaxed structure and ground state", "method": {"name": "PBE+D3", "program": "dft", "in_general": "The crystal is relaxed with density functional theory in a plane-wave PAW code, using PBE+D3, with spin. That is PBE, a GGA functional, with the D3(BJ) correction for dispersion forces. DFT starts from a learned potential's guess (PET-MAD or PET-OMat) where that lies near the starting structure, and from the starting structure too where the guess goes far. A few collinear magnetic orders are tried wherever a moment survives, and the relaxation keeps the starting symmetry unless such an order lowers it. All this is at 0 K, for perfectly ordered crystals, without zero-point energy, spin–orbit coupling or a Hubbard U."}, "structure": {"cell": {"a": 4.832, "c": 15.977}, "sites": [["Ca", "3a", 0, 0, 0], ["Mg", "3b", 0, 0, 0.5], ["C", "6c", 0, 0, 0.2429], ["O", "18f", 0.0328, 0.2824, 0.244]], "relaxed_in": "PBE+D3", "starting_structure": "a measured one from the Crystallography Open Database", "before_relaxation": {"space_group": "R-3", "cell": {"a": 4.807, "c": 16.002}, "sites": [["Ca", "3a", 0, 0, 0], ["Mg", "3b", 0, 0, 0.5], ["C", "6c", 0, 0, 0.2429], ["O", "18f", 0.0354, 0.2834, 0.2439]]}}, "values": {"volume_Å3_per_atom": 10.77, "density_g_per_cm3": 2.84, "formation_energy_eV_per_atom": -2.217, "band_gap_eV": 5.12, "least_direct_gap_eV": 5.51, "magnetic_order": "none"}, "measured": ["Measured at 297 K: a = 4.807 Å and c = 16.002 Å (Reeder and Markgraf, American Mineralogist 71, 795, 1986; COD 9001004). The relaxed volume is 0.9% larger. In the measured cell, the relaxed fractional coordinates put every atom within 0.02 Å of its measured place."], "notes_on_the_results": {"notes": ["Relaxed CaMg(CO₃)₂: space group R-3, 10 atoms in the primitive cell, 10.77 Å³ per atom, 2.84 g/cm³", "Neighbours: Ca has 6 O at 2.38 Å [CaO₆ octahedron]. Mg has 6 O at 2.09 Å [MgO₆ octahedron]. C has 3 O at 1.29 Å. O has 1 C at 1.29 Å, 1 Mg at 2.09 Å and 1 Ca at 2.38 Å. The shortest Ca–Mg distance is 3.86 Å.", "Formation energy: −2.217 eV per atom, from fcc Ca (space group Fm-3m), hcp Mg (space group P6_3/mmc), graphite (space group P6_3/mmc) and O₂ molecules.", "Magnetism: no moments survive from a start with parallel spins.", "Band gap (PBE+D3): 5.12 eV, indirect, from a point near k = (0.59, −0.45, 0.06) to the zone-boundary point k = (0, 0, 1.5). The least direct gap is 5.51 eV, at the zone-boundary point k = (0, 0.5, 1). Here k is in the reciprocal axes of the conventional cell."]}, "run_times": {"this_calculation": ["PBE+D3 single point, 2 runs (10 atoms): 5 s (432 k-points) and 8 s (98 k-points, spin-polarised) on 4 vCPUs (AMD EPYC).", "PBE+D3 relaxation (10 atoms, 98 k-points, 7 steps): 15 s on 4 vCPUs (AMD EPYC).", "PBE+D3 single point with band energies, 3 runs (10 atoms, 98 k-points): from 2 s (bands at 19 k-points) to 5 s (bands at 89 k-points) on 4 vCPUs (AMD EPYC), summing to 12 s.", "s-dftd3, D3 dispersion energies at several volumes (10 atoms): 1 s on 4 vCPUs (AMD EPYC).", "Together these used 2.7 vCPU-minutes."]}}